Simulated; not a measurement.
{"formula": "C6H2ClN3O6", "space_group": "P2_1/c", "property": "orbital make-up of the electronic states", "method": {"name": "r²SCAN+rVV10, with Löwdin's projections of the states", "program": "our DFT code", "known_error": "In our tests on 61 crystals, our DFT code and VASP agreed within 0.05 eV on a centre and 1 point on a share nine times in ten, but another choice of orbitals often changes a share by 10 to 60% of itself, and typically moves a centre by 0.1 eV, or by 0.3 for an early metal's d and 0.7 for a metal's p."}, "notes": ["Our DFT code projects the states on free atoms' orbitals, made orthogonal by Löwdin's method, and our own script averages over energy, so counts and shares are approximate.", "A shell's centre is the mean energy of the middle 80% of its filled states, over all its element's atoms, and its marks are the means around their 10% and 90% points. Its count includes its share of the bonds, so a formally empty shell has one too.", "Energies are from the valence-band top, and states are counted down to −12 eV. A shell may have gaps between its marks, so its centre is a mean and needn't be a level. Weight in a distant band can pull a mark far out, and the centre too.", "The shares of the highest filled and the lowest empty state are means over any states that are degenerate with them. Those within 0.3 eV can differ, since a flatter band nearby can outweigh that state.", "The rest of the states lies in shells that aren't named, such as most elements' outer s, or in no orbital, as between the atoms.", "The remaining notes are on the crystal's structure and ground state.", "In a crystal of molecules, the gap in r²SCAN+rVV10 was typically 35 to 45% narrower than by G₀W₀ in our tests."], "caution": "Some of these results are doubtful; see the notes after them.", "structure": {"cell": {"a": 10.852, "b": 7.352, "c": 10.756, "beta": 99.1}, "sites": [["C", "4e", 0.1343, 0.0557, 0.4437], ["C", "4e", 0.1641, 0.6089, 0.8933], ["C", "4e", 0.2109, 0.1207, 0.5492], ["C", "4e", 0.2656, 0.7132, 0.9502], ["C", "4e", 0.3159, 0.028, 0.6057], ["C", "4e", 0.3396, 0.6377, 0.0551], ["H", "4e", 0.054, 0.1329, 0.3999], ["H", "4e", 0.377, 0.084, 0.6857], ["O", "4e", -0.0213, 0.6096, 0.756], ["O", "4e", 0.0829, 0.132, 0.0592], ["O", "4e", 0.1346, 0.7426, 0.2022], ["O", "4e", 0.2535, 0.149, 0.1944], ["O", "4e", 0.4395, 0.68, 0.714], ["O", "4e", 0.4578, 0.2347, 0.4336], ["N", "4e", 0.0864, 0.6647, 0.7753], ["N", "4e", 0.1801, 0.2067, 0.1046], ["N", "4e", 0.4493, 0.7399, 0.1169], ["Cl", "4e", 0.2986, 0.5719, 0.4066]], "relaxed_in": "r²SCAN+rVV10", "starting_structure": "a measured one from the Crystallography Open Database"}, "values": {"filled_shells": {"C 2p": {"electrons_per_atom": 2.6, "centre_eV": -4.69, "lower_mark_eV": -9.7, "upper_mark_eV": -0.5}, "H 1s": {"electrons_per_atom": 0.7, "centre_eV": -5.69, "lower_mark_eV": -10.6, "upper_mark_eV": -3.8}, "O 2p": {"electrons_per_atom": 4.3, "centre_eV": -2.8, "lower_mark_eV": -7.6, "upper_mark_eV": -0.3}, "N 2p": {"electrons_per_atom": 1.9, "centre_eV": -7.09, "lower_mark_eV": -9.0, "upper_mark_eV": -5.8}, "Cl 3p": {"electrons_per_atom": 5.0, "centre_eV": -2.53, "lower_mark_eV": -6.2, "upper_mark_eV": -0.4}}, "shares_within_0.3_eV_of_the_valence_band_top_percent": {"O 2p": 56, "C 2p": 32, "Cl 3p": 11, "the rest": 1}, "shares_within_0.3_eV_of_the_conduction_band_bottom_percent": {"O 2p": 39, "C 2p": 33, "N 2p": 22, "Cl 3p": 3, "the rest": 3}, "shares_of_the_highest_filled_state_percent": {"O 2p": 46, "C 2p": 45, "Cl 3p": 8, "the rest": 1}, "shares_of_the_lowest_empty_state_percent": {"O 2p": 40, "C 2p": 34, "N 2p": 21, "Cl 3p": 2, "the rest": 3}}, "ground_state": {"method": "r²SCAN+rVV10", "program": "our DFT code", "energy_above_hull_meV_per_atom": 740, "magnetic_order": "none"}, "notes_on_the_results": {"notes": ["What a shell has below the lowest energy that is counted, as in the 2s bands of N, O and F, is left out, so its count can be short. That limit may run through a band here, so the marks and centres of H 1s may depend on it.", "The remaining notes are on the crystal's structure and ground state.", "The crystal's relaxation moved far from the starting structure.", "Its volume ends 9% smaller and its cell's a ends 14% shorter than in the measured structure from which it began. The calculation leaves out thermal and zero-point expansion."]}, "run_times": {"this_property": ["Our DFT code, r²SCAN+rVV10 single point with density of states (72 atoms, 36 k-points, 288-point k-mesh for the density of states): 2.6 min on 16 vCPUs (AMD EPYC)."]}}